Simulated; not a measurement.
{"formula": "Bi4Ge3O12", "space_group": "I-43d", "property": "point defect", "of": {"defect": "Al on Ge's site"}, "method": {"name": "HSE06 supercell at one k-point, with the atoms held where r²SCAN left them after a search in PBEsol, and corrected for its size", "program": "VASP 6.6.1, with our DFT code for the band gap and the permittivities, and pydefect 0.10.1 for the correction", "known_error": "Only two deep acceptors' levels were checked, which were 0.06 and 0.13 eV deeper than measured; it binds localised holes less deeply than our study in r²SCAN, by up to 2 eV in the widest gaps."}, "notes": ["Charges from +3 to −1 were calculated, in a supercell of 76 atoms whose images lie 10.5 Å apart. There, at one k-point, VASP relaxed 14 defect structures with PBEsol, and then, with r²SCAN, the best at each charge that the defect held. A relaxation stops, often at its first step in the second functional, once it is predicted to gain under 4 meV more in the first or 8 meV in the second, and that gain is counted. One that runs out of steps may have up to 50 meV left. The size correction (after Kumagai and Oba) uses a static permittivity of 15.5.", "This Al has no valence electron left to give once the defect's charge is −1, so at +1 the further holes are on the host's atoms, some of which may have formed a new bond. Only the nearest neighbours are listed, so longer bonds may be left out.", "In such a compound of Bi, HSE06's gap may be too wide as well as too narrow, and the levels' depths err with it.", "The remaining notes are on the crystal's structure and ground state.", "With spin–orbit coupling a gap in r²SCAN is usually too narrow, so it needn't be nearer the real one than the gap without."], "caution": "Some of these results are doubtful; see the notes after them.", "values": {"host_band_gap_eV": 4.96, "stable_charges": null, "transition_levels": [{"charges": "+1/-1", "above_valence_band_eV": null, "below_conduction_band_eV": null}]}, "structure": {"cell": {"a": 10.543}, "sites": [["Bi", "16c", 0.0865, 0.0865, 0.0865], ["Ge", "12a", 0.375, 0, 0.25], ["O", "48e", 0.0383, 0.1238, 0.6804]], "relaxed_in": "r²SCAN", "starting_structure": "a measured one from the Crystallography Open Database"}, "ground_state": {"method": "r²SCAN", "program": "our DFT code", "energy_above_hull_meV_per_atom": 0, "magnetic_order": "none"}, "notes_on_the_results": {"notes": ["VASP then ran HSE06 on three of the defect's structures and on the perfect cell, with the atoms held. Those are the states that were stable in r²SCAN or might become so, and the hybrid hasn't tested any other charge. The valence-band top is the perfect cell's highest level, moved by r²SCAN's step from its k-point to the true top, and the gap of 5.0 eV is HSE06's by our DFT code. These values leave out spin–orbit coupling, which narrows the ground state's gap by 0.47 eV.", "As the Fermi level rises through the gap, the defect's charge seems to go from +1 to −1. (+1/−1) isn't settled: at a charge of 0, the study in r²SCAN traps its hole, and the hybrid binds it less than that study does, and by under 0.6 eV if at all, on a structure from that study. Whatever that state's energy, the charges +1 and −1 cross 0.34 eV above the valence-band top and 4.61 eV below the conduction-band bottom, so the acceptor level is at least that deep. The charge of +1 may not be stable at all, since the state at a charge of 0 may lie lower.", "Counting from the valence-band top, the study from r²SCAN's energies, in the same gap, has (0/−1) at 0.76 eV.", "At a charge of −1, it has 4 O at 1.76 Å, where Ge had 4 O at 1.75 Å. At a charge of +1, it has 4 O at 1.70 to 1.80 Å, where Ge had 4 O at 1.75 Å, and lies 0.3 Å off the site.", "The study in r²SCAN traps a hole 0.76 eV from the valence-band top, at a charge of 0. Methods can differ by half an eV or more on such a carrier, even on one structure.", "These further numbers aren't settled. A state at a charge of 0 isn't counted, since a carrier is bound less than in the study in r²SCAN. If it is counted, then by HSE06's own states, at +1, 0 and −1, the metastable (0/−1) lies 0.32 eV above the valence-band top.", "No starting structure put a second hole into the first one's distortion, so a state with two may lie lower than any here, which would deepen its level or add one.", "The remaining notes are on the crystal's structure and ground state.", "The ground state's band edges weren't searched for again with spin–orbit coupling, so its gap with that may be too wide.", "Without spin–orbit coupling, a wide gap in r²SCAN of an oxide of Bi is typically within about 10% of the measured edge of absorption."]}, "run_times": {"this_property": ["Our DFT code, HSE06 single point with band energies (38 atoms, 2×2×2 k-mesh, bands at 2 k-points): 2.6 min on 16 vCPUs (Intel Xeon).", "Our DFT code, r²SCAN single point with band energies (38 atoms, 32 k-points, bands at 4 k-points): 48 s on 4 vCPUs (Intel Xeon).", "Our DFT code, r²SCAN DFPT Γ-point phonons, permittivity and Born charges with their ground state (38 atoms, 3×3×3 k-mesh): 12 min on 16 vCPUs (Intel Xeon).", "pydefect, finite-size charge corrections, 21 runs: 2 to 3 s each on 4 vCPUs (Intel Xeon), summing to 46 s.", "Its runs, timed or not, include those on the perfect crystal, and the semilocal search for the defect's structures."]}}